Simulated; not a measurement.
{"formula": "YbCu2Si2", "space_group": "I4/mmm", "property": "orbital make-up of the electronic states", "method": {"name": "r²SCAN, with Löwdin's projections of the states", "program": "our DFT code", "known_error": "In our tests on 61 crystals, our DFT code and VASP agreed within 0.05 eV on a centre and 1 point on a share nine times in ten, but another choice of orbitals often changes a share by 10 to 60% of itself, and typically moves a centre by 0.1 eV, or by 0.3 for an early metal's d and 0.7 for a metal's p."}, "notes": ["Our DFT code projects the states on free atoms' orbitals, made orthogonal by Löwdin's method, and our own script averages over energy, so counts and shares are approximate.", "A shell's centre is the mean energy of the middle 80% of its filled states, over all its element's atoms, and its marks are the means around their 10% and 90% points. Its count includes its share of the bonds, so a formally empty shell has one too.", "Energies are from the Fermi level, and states are counted down to −12 eV, or −17 for Yb 5d and Si 3p. A shell may have gaps between its marks, so its centre is a mean and needn't be a level. Weight in a distant band can pull a mark far out, and the centre too.", "Densities of states are of both spins, and are converged to about 5%, except beside narrow peaks and in dips. Those at the Fermi level are averaged over about 0.1 eV, so beside a steep edge they take in its tail.", "The rest of the states lies in shells that aren't named, such as most elements' outer s, or in no orbital, as between the atoms. Most metals' empty p shells aren't projected on, so their neighbours' counts and shares take in part of that weight.", "The d shell of Yb is wide enough to take in part of the neighbours' states, so its weight in the filled states and at the Fermi level can be too high.", "These states are calculated without spin–orbit coupling, which would split Yb 4f.", "The remaining notes are on the crystal's structure and ground state.", "r²SCAN binds trivalent Yb too weakly, by about 0.6 eV for each Yb atom beyond its usual error, and divalent YbCl₂ by 0.4, in our tests against measurement. It also puts Yb's filled 4f levels too high, which narrows the gap of a compound of divalent Yb or closes it."], "caution": "The crystal's structure or ground state is in some doubt; see the notes after the results.", "values": {"filled_shells": {"Yb 5d": {"electrons_per_atom": 2.2, "centre_eV": -4.03, "lower_mark_eV": -9.6, "upper_mark_eV": -0.6}, "Yb 4f": {"electrons_per_atom": 13.6, "centre_eV": -0.34, "lower_mark_eV": -0.5, "upper_mark_eV": -0.2}, "Cu 3d": {"electrons_per_atom": 9.7, "centre_eV": -3.76, "lower_mark_eV": -4.8, "upper_mark_eV": -2.5}, "Si 3p": {"electrons_per_atom": 3.2, "centre_eV": -3.48, "lower_mark_eV": -6.6, "upper_mark_eV": -0.9}}, "states_at_the_fermi_level_per_eV_per_atom": 0.52, "mean_states_per_eV_per_atom_in_ranges_from_the_fermi_level": {"−1.5 to 0 eV": 2.21, "−0.3 to 0 eV": 2.92, "0 to 0.3 eV": 0.37, "0 to 1.5 eV": 0.23}, "shares_at_the_fermi_level_percent": {"Yb 4f": 50, "Si 3p": 21, "Yb 5d": 13, "Cu 3d": 8, "the rest": 8}, "states_at_the_fermi_level_per_eV_per_atom_of_its_element": {"Yb 5d": 0.35, "Yb 4f": 1.3, "Cu 3d": 0.098, "Si 3p": 0.28}}, "structure": {"cell": {"a": 3.961, "c": 9.881}, "sites": [["Yb", "2a", 0, 0, 0], ["Cu", "4d", 0, 0.5, 0.25], ["Si", "4e", 0, 0, 0.3819]], "relaxed_in": "r²SCAN", "starting_structure": "a calculated one from the Materials Project"}, "ground_state": {"method": "r²SCAN", "program": "our DFT code", "energy_above_hull_meV_per_atom": 0, "magnetic_order": "none"}, "notes_on_the_results": {"notes": ["Within 1.5 eV of the Fermi level the density of states, per eV and atom and averaged over about 0.1 eV, is highest (11.00) at −0.35 eV. It stays above half of that from −0.42 to −0.23 eV. Within 1.5 eV of the Fermi level it is lowest (0.14) at +1.25 eV.", "The remaining notes are on the crystal's structure and ground state.", "Spin–orbit coupling takes the ground state's density of states at the Fermi level from 0.52 to 0.89 per eV per atom. So large a change may come from a sharp peak, and is then unreliable."]}, "run_times": {"this_property": ["Our DFT code, r²SCAN single point with density of states (5 atoms, 10×10×10 k-mesh, 18×18×18 k-mesh for the density of states): 37 s on 4 vCPUs (AMD EPYC)."]}}